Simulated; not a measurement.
{"formula": "ZrB12", "space_group": "Fm-3m", "property": "relaxed structure and ground state", "method": {"name": "PBE", "program": "dft", "in_general": "The crystal is relaxed with density functional theory in a plane-wave PAW code, using PBE, a GGA functional, with spin. DFT starts from a learned potential's guess (PET-MAD or PET-OMat) where that lies near the starting structure, and from the starting structure too where the guess goes far. A few collinear magnetic orders are tried wherever a moment survives, and the relaxation keeps the starting symmetry unless such an order lowers it. All this is at 0 K, for perfectly ordered crystals, without zero-point energy, spin–orbit coupling, a Hubbard U or long-range dispersion forces."}, "structure": {"cell": {"a": 7.401}, "sites": [["Zr", "4a", 0, 0, 0], ["B", "48i", 0.5, 0.1696, 0.1696]], "relaxed_in": "PBE", "starting_structure": "a measured one from the Crystallography Open Database", "before_relaxation": {"space_group": "Fm-3m", "cell": {"a": 7.408}, "sites": [["Zr", "4a", 0, 0, 0], ["B", "48i", 0.5, 0.1698, 0.1698]]}}, "values": {"volume_Å3_per_atom": 7.79, "density_g_per_cm3": 3.62, "formation_energy_eV_per_atom": -0.22, "band_gap_eV": 0.0, "magnetic_order": "none"}, "measured": ["Measured at 293 K: a = 7.408 Å (Zeitschrift für Kristallographie - New Crystal Structures 217, 301, 2002; COD 8100741). The relaxed volume is 0.3% smaller. In the measured cell, the relaxed fractional coordinates put every atom within 0.01 Å of its measured place."], "notes_on_the_results": {"notes": ["Relaxed ZrB₁₂: space group Fm-3m, 13 atoms in the primitive cell, 7.79 Å³ per atom, 3.62 g/cm³", "Neighbours: Zr has 24 B at 2.75 Å. B has 5 B (1 at 1.68 and 4 at 1.77 Å) and 2 Zr at 2.75 Å.", "Formation energy: −0.220 eV per atom, from hcp Zr (space group P6_3/mmc) and α-rhombohedral B (space group R-3m).", "Magnetism: no moments survive from a start with parallel spins.", "Band gap (PBE): none, so it is a metal. The density of states at the Fermi level, averaged over about 0.1 eV, is 0.10 per eV per atom."]}, "run_times": {"this_calculation": ["PBE single point, 4 runs (13 atoms): from 4 s (5×5×5 k-mesh, spin-polarised) to 5 s (7×7×7 k-mesh, spin-polarised, light settings) on 4 vCPUs (AMD EPYC), summing to 17 s.", "PBE relaxation (13 atoms, 7×7×7 k-mesh, 3 steps): 5 s on 4 vCPUs (AMD EPYC).", "PBE single point with band energies (13 atoms, 432 k-points, bands at 83 k-points): 7 s on 4 vCPUs (AMD EPYC).", "Together these used 1.9 vCPU-minutes."]}}